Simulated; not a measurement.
{"series": "Ions by the loss of NEt2 from B(NEt2)X2, in the gas", "what_changes": "the ligand X", "about": "These values are gathered from the members' own records, and the series may have further members that aren't given here. A pair of members is compared in the methods that have both. The methods disagree on it if two put it in opposite orders, each by more than any stated margin, and it's otherwise too close to tell if one is within that margin. Signs are counted likewise. A percentage is null where the mean size is within the margin. Agreement between methods doesn't show that they're right.", "quantities": [{"quantity": "the threshold at 0 K of dissociative attachment, with the electron on what is lost, in eV", "methods_and_checks": ["A threshold is the least energy that an electron has to bring for the parts at rest, with no barrier or resonance calculated, and a negative one means that the step gives out energy. Single points in PySCF, in a triple-zeta basis with diffuse functions (quadruple zeta for CCSD(T)), on ωB97X-D3(BJ) structures, with a shared spin–orbit shift and, unless the value is vertical, zero-point energy. A member may never have been made. Each ion has the lowest form that any start reached. Other isomers weren't searched for, and may lie lower. Thresholds of attachment aren't checked against measurements."], "members": [{"member": "e⁻ + BH2(NEt2) → BH2 + NEt2⁻ (X = H)", "ωB97M-V": 4.97, "PBE0-D3(BJ)": 4.87, "r²SCAN-D4": 4.65, "B2GP-PLYP-D3(BJ)": 4.87, "CCSD(T)": 4.89}, {"member": "e⁻ + BMe2(NEt2) → BMe2 + NEt2⁻ (X = Me)", "ωB97M-V": 4.65, "PBE0-D3(BJ)": 4.48, "r²SCAN-D4": 4.25, "B2GP-PLYP-D3(BJ)": 4.56, "CCSD(T)": 4.6}, {"member": "e⁻ + BCl2(NEt2) → BCl2 + NEt2⁻ (X = Cl)", "ωB97M-V": 4.76, "PBE0-D3(BJ)": 4.59, "r²SCAN-D4": 4.34, "B2GP-PLYP-D3(BJ)": 4.68, "CCSD(T)": 4.68}], "agreement": {"margin": 0.05, "all methods": {"on_each_member's_sign": {"agree": 3, "disagree": 0}, "on_each_pair's_order": {"agree": 3, "disagree": 0}}, "PBE0-D3(BJ) against ωB97M-V": {"on_each_member's_sign": {"agree": 3, "disagree": 0}, "on_each_pair's_order": {"agree": 3, "disagree": 0}, "mean_difference": -0.147, "mean_absolute_difference_as_percent_of_the_mean_size": 3.1, "mean_absolute_difference_in_changes_between_members_as_percent_of_their_mean_size": 21.9}, "r²SCAN-D4 against ωB97M-V": {"on_each_member's_sign": {"agree": 3, "disagree": 0}, "on_each_pair's_order": {"agree": 3, "disagree": 0}, "mean_difference": -0.38, "mean_absolute_difference_as_percent_of_the_mean_size": 7.9, "mean_absolute_difference_in_changes_between_members_as_percent_of_their_mean_size": 31.3}, "B2GP-PLYP-D3(BJ) against ωB97M-V": {"on_each_member's_sign": {"agree": 3, "disagree": 0}, "on_each_pair's_order": {"agree": 3, "disagree": 0}, "mean_difference": -0.09, "mean_absolute_difference_as_percent_of_the_mean_size": 1.9, "mean_absolute_difference_in_changes_between_members_as_percent_of_their_mean_size": 6.2}, "CCSD(T) against ωB97M-V": {"on_each_member's_sign": {"agree": 3, "disagree": 0}, "on_each_pair's_order": {"agree": 3, "disagree": 0}, "mean_difference": -0.07, "mean_absolute_difference_as_percent_of_the_mean_size": 1.5, "mean_absolute_difference_in_changes_between_members_as_percent_of_their_mean_size": 9.4}}}, {"quantity": "the threshold at 0 K of dissociative ionisation, in eV", "methods_and_checks": ["A threshold is the least energy that an electron has to bring for the parts at rest, with no barrier or resonance calculated, and a negative one means that the step gives out energy. Single points in PySCF, in a triple-zeta basis with diffuse functions (quadruple zeta for CCSD(T)), on ωB97X-D3(BJ) structures, with a shared spin–orbit shift and, unless the value is vertical, zero-point energy. A member may never have been made. Each ion has the lowest form that any start reached. Other isomers weren't searched for, and may lie lower. The check that follows covers only the members that are marked as within it. On 16 measured thresholds of dissociative ionisation (of halomethanes, three hydrides and three carbonyls), ωB97M-V is off by a mean of 0.25 eV (2.1%), which passes the limit of 3% that was set beforehand, as do its trends."], "members": [{"member": "e⁻ + BH2(NEt2) → BH2⁺ + NEt2 + 2 e⁻ (X = H)", "ωB97M-V": 13.79, "PBE0-D3(BJ)": 13.87, "r²SCAN-D4": 13.79, "B2GP-PLYP-D3(BJ)": 13.75, "CCSD(T)": 13.84}, {"member": "e⁻ + BMe2(NEt2) → BMe2⁺ + NEt2 + 2 e⁻ (X = Me)", "ωB97M-V": 11.17, "PBE0-D3(BJ)": 11.13, "r²SCAN-D4": 10.96, "B2GP-PLYP-D3(BJ)": 11.22, "CCSD(T)": 11.4}, {"member": "e⁻ + BCl2(NEt2) → BCl2⁺ + NEt2 + 2 e⁻ (X = Cl)", "ωB97M-V": 12.62, "PBE0-D3(BJ)": 12.61, "r²SCAN-D4": 12.42, "B2GP-PLYP-D3(BJ)": 12.65, "CCSD(T)": 12.76}], "agreement": {"margin": 0.05, "all methods": {"on_each_member's_sign": {"agree": 3, "disagree": 0}, "on_each_pair's_order": {"agree": 3, "disagree": 0}}, "PBE0-D3(BJ) against ωB97M-V": {"on_each_member's_sign": {"agree": 3, "disagree": 0}, "on_each_pair's_order": {"agree": 3, "disagree": 0}, "mean_difference": 0.01, "mean_absolute_difference_as_percent_of_the_mean_size": 0.3, "mean_absolute_difference_in_changes_between_members_as_percent_of_their_mean_size": 4.6}, "r²SCAN-D4 against ωB97M-V": {"on_each_member's_sign": {"agree": 3, "disagree": 0}, "on_each_pair's_order": {"agree": 3, "disagree": 0}, "mean_difference": -0.137, "mean_absolute_difference_as_percent_of_the_mean_size": 1.1, "mean_absolute_difference_in_changes_between_members_as_percent_of_their_mean_size": 8.0}, "B2GP-PLYP-D3(BJ) against ωB97M-V": {"on_each_member's_sign": {"agree": 3, "disagree": 0}, "on_each_pair's_order": {"agree": 3, "disagree": 0}, "mean_difference": 0.0133, "mean_absolute_difference_as_percent_of_the_mean_size": 0.3, "mean_absolute_difference_in_changes_between_members_as_percent_of_their_mean_size": 3.4}, "CCSD(T) against ωB97M-V": {"on_each_member's_sign": {"agree": 3, "disagree": 0}, "on_each_pair's_order": {"agree": 3, "disagree": 0}, "mean_difference": 0.14, "mean_absolute_difference_as_percent_of_the_mean_size": 1.1, "mean_absolute_difference_in_changes_between_members_as_percent_of_their_mean_size": 6.9}}}, {"quantity": "the threshold at 0 K of dissociative attachment, with the electron on what remains, in eV", "methods_and_checks": ["A threshold is the least energy that an electron has to bring for the parts at rest, with no barrier or resonance calculated, and a negative one means that the step gives out energy. Single points in PySCF, in a triple-zeta basis with diffuse functions (quadruple zeta for CCSD(T)), on ωB97X-D3(BJ) structures, with a shared spin–orbit shift and, unless the value is vertical, zero-point energy. A member may never have been made. Each ion has the lowest form that any start reached. Other isomers weren't searched for, and may lie lower. Thresholds of attachment aren't checked against measurements."], "members": [{"member": "e⁻ + BH2(NEt2) → BH2⁻ + NEt2 (X = H)", "note": "The singlet of BH2⁻ lies too close to its triplet to be sure of its spin.", "ωB97M-V": 5.36, "PBE0-D3(BJ)": 5.04, "r²SCAN-D4": 4.76, "B2GP-PLYP-D3(BJ)": 5.4, "CCSD(T)": 5.36}, {"member": "e⁻ + BMe2(NEt2) → BMe2⁻ + NEt2 (X = Me)", "ωB97M-V": 5.25, "PBE0-D3(BJ)": 5.17, "r²SCAN-D4": 5.0, "B2GP-PLYP-D3(BJ)": 5.27, "CCSD(T)": 5.17}, {"member": "e⁻ + BCl2(NEt2) → BCl2⁻ + NEt2 (X = Cl)", "ωB97M-V": 3.99, "PBE0-D3(BJ)": 4.0, "r²SCAN-D4": 3.85, "B2GP-PLYP-D3(BJ)": 4.12, "CCSD(T)": 3.98}], "agreement": {"margin": 0.05, "all methods": {"on_each_member's_sign": {"agree": 3, "disagree": 0}, "on_each_pair's_order": {"agree": 2, "disagree": 1}}, "PBE0-D3(BJ) against ωB97M-V": {"on_each_member's_sign": {"agree": 3, "disagree": 0}, "on_each_pair's_order": {"agree": 2, "disagree": 1}, "mean_difference": -0.13, "mean_absolute_difference_as_percent_of_the_mean_size": 2.8, "mean_absolute_difference_in_changes_between_members_as_percent_of_their_mean_size": 24.1}, "r²SCAN-D4 against ωB97M-V": {"on_each_member's_sign": {"agree": 3, "disagree": 0}, "on_each_pair's_order": {"agree": 2, "disagree": 1}, "mean_difference": -0.33, "mean_absolute_difference_as_percent_of_the_mean_size": 6.8, "mean_absolute_difference_in_changes_between_members_as_percent_of_their_mean_size": 33.6}, "B2GP-PLYP-D3(BJ) against ωB97M-V": {"on_each_member's_sign": {"agree": 3, "disagree": 0}, "on_each_pair's_order": {"agree": 3, "disagree": 0}, "mean_difference": 0.0633, "mean_absolute_difference_as_percent_of_the_mean_size": 1.3, "mean_absolute_difference_in_changes_between_members_as_percent_of_their_mean_size": 8.0}, "CCSD(T) against ωB97M-V": {"on_each_member's_sign": {"agree": 3, "disagree": 0}, "on_each_pair's_order": {"agree": 3, "disagree": 0}, "mean_difference": -0.03, "mean_absolute_difference_as_percent_of_the_mean_size": 0.6, "mean_absolute_difference_in_changes_between_members_as_percent_of_their_mean_size": 5.8}}}]}